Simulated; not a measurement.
{"material": "OsSi", "space_group": "Pm-3m (221)", "method": "Plane-wave PAW DFT in our DFT code, on a perfect, fully ordered crystal, which may really be disordered, or stable only at another pressure or temperature. The main method, r²SCAN, relaxed it at 0 K within its space group, and searched its primitive cell for a lower electronic or magnetic state. Its Fermi surface is in r²SCAN, PBEsol, LAK (the meta-GGA of Lebeda, Aschebrock and Kümmel), HSE06 and r²SCAN with spin–orbit coupling, all from that structure and any moments, with no further search. Spin–orbit coupling is left out unless it's named. The interpolated bands were cut into sheets at a row of energies, for a thermal mean at 295 K, and Chambers's formula was summed over the electrons' semiclassical orbits on them, without magnetic breakdown. Except in any section on phonons, the scattering isn't calculated. Every state is assumed to have either the same mean free path λ or the same relaxation time, whose size then cancels from the weak-field Hall coefficient. In r²SCAN, PBEsol and HSE06 the sheets are the program's coarser ones, since the run with the usual ones failed. The Hall tensors for assumed scattering in r²SCAN, PBEsol and HSE06, at 295 K, and any bands' parts of them, come instead from further runs, in which our own code summed the weak-field limit of Chambers's formula over the sheets' triangles, with no orbits. Those sheets were cut at the usual accuracy, though in r²SCAN and PBEsol without the program's optional refinement.", "definitions": "The Hall tensor R is that of E = (R B) × J, and is negative for electrons. Its mean is a third of its trace. The Hall density is 1/|eR|, from that mean, and counts the carriers only for a single round pocket. ρλ is the resistivity times an equal path, and its mean is that of the mean conductivity. The Hall mobility is the size of the mean R over the mean resistivity, so in an anisotropic metal it mixes directions. It's left out where the anisotropy is extreme, or puts it above the mobility for every choice of axes. The ballistic conductance is per area of the named plane. x lies along a, y in the plane of a and b, and z at right angles to both.", "tests": "Our tests, as shares of a Hall tensor's largest component (or of 0.5e-10 m³/C, if that is more), for assumed scattering: in the main method, finer meshes and sheets moved about 4,000 metals' tensors at 0 K by a median 0.3%, about one in 100 by over 10%, and the worst by 56%. Our own sum over the triangles stands in for the orbits where the usual sheets failed, where ρλ differs over tenfold between directions, or where the tensors at 0 and 295 K lie very far apart. In PBEsol, VASP with BoltzTraP2 repeated 131 cells of up to 8 atoms within a median 2.5% for equal paths and 5% for equal times, though a tenth were over about 20% off, and the worst 73%. The finer settings moved the mean transverse magnetoresistance at 100 T nm by a median 0.3% of itself and up to 20%, where it's over 0.001%. HSE06's k-mesh is twice as coarse as the others', and neither it nor the phonons' meshes were tested.", "lab_check": "Our Hall coefficients missed their lab check, which was fixed beforehand for equal paths. In 15 nonmagnetic compounds at room temperature, two of them silicides and none an aluminide, the main method's differed from the measured ones by a median 59%, with one sign wrong, and 5 of 14 elements' signs were wrong too. For equal times the compounds' differed by 57%, with no sign wrong. With the phonons' own scattering they differed by 39%, with no sign wrong, in the 14 that gave a value. Most of the measurements are of films or were read off figures, and three doubtful ones were left out. Other studies of three of our worst misses, which we looked for only afterwards, differ from those used by up to tenfold and lie nearer to ours, so these figures may overstate our errors up to twofold.", "series": ["Crystals in Pm-3m with 1 Os and 1 X in the primitive cell: Hall coefficients"], "doubts": ["Some of these results are doubtful; see the notes after them."], "with_the_phonons'_scattering": {"method": "The linearised Boltzmann equation was solved at 295 K, at each functional's own 0 K lattice and without spin–orbit coupling, with harmonic phonons and their couplings from density-functional perturbation theory. It leaves out thermal expansion, anharmonicity, defects and all other scattering. The mean free path is ρλ over the resistivity, averaged over three axes.", "by_method": {"r²SCAN": {"Hall_coefficient_1e-10_m3_C": 2.12, "resistivity_uohm_cm": 4.51, "mean_free_path_nm": 35.7, "Hall_mobility_cm2_V_s": 47.0, "cell_lengths_A": [2.936, 2.936, 2.936]}, "PBEsol": {"Hall_coefficient_1e-10_m3_C": 1.94, "resistivity_uohm_cm": 4.24, "mean_free_path_nm": 36.7, "Hall_mobility_cm2_V_s": 46.0, "cell_lengths_A": [2.934, 2.934, 2.934]}, "RPBE": {"Hall_coefficient_1e-10_m3_C": 1.96, "resistivity_uohm_cm": 4.91, "mean_free_path_nm": 31.2, "Hall_mobility_cm2_V_s": 40.0, "cell_lengths_A": [2.97, 2.97, 2.97]}}, "the_resistivity's_lab_check": "This method missed its lab check. At room temperature the main method differed from the measured phonon-limited resistivities of 10 compounds by a factor of 1.6 on average (7 too low). Studies of one compound can differ by 70%. It differed from 16 less certain values, most of which include defects' resistance, by a factor of 1.9 on average (15 too low)."}, "Hall_coefficient_at_295_K_for_assumed_scattering_1e-10_m3_C": {"r²SCAN": {"equal_mean_free_paths": -1.48, "equal_relaxation_times": -0.02}, "PBEsol": {"equal_mean_free_paths": -1.92, "equal_relaxation_times": -0.267}, "LAK": {"equal_mean_free_paths": -1.17, "equal_relaxation_times": 1.44}, "HSE06": {"equal_mean_free_paths": 0.157, "equal_relaxation_times": 0.922}, "r²SCAN with spin–orbit coupling": {"equal_mean_free_paths": -7.49, "equal_relaxation_times": -0.905}}, "its_mean_for_equal_paths": {"sign": "The methods disagree on its sign.", "range_across_methods_1e-10_m3_C": 7.65, "as_percent_of_their_mean_size": 310.0, "equal_times_give_the_opposite_sign_in": ["LAK"]}, "from_that_mean": {"HSE06": {"sign": "as of holes", "Hall_density_1e22_per_cm3": 39.8, "Hall_density_per_atom": 5.04, "Hall_mobility_for_each_nm_of_path_cm2_V_s": 0.101}}, "by_band_in_r²SCAN_for_equal_paths": {"about": "The bands near the Fermi level, upwards in energy, but for those with next to no part. Two that a screw axis sticks together on a face of the zone count as one.", "bands": [{"percent_of_the_conductivity": 7.6, "part_of_the_mean_Hall_coefficient_1e-10_m3_C": 0.824}, {"percent_of_the_conductivity": 24.3, "part_of_the_mean_Hall_coefficient_1e-10_m3_C": 1.72}, {"percent_of_the_conductivity": 68.1, "part_of_the_mean_Hall_coefficient_1e-10_m3_C": -4.03}]}, "magnetoresistance": {"about": "The rise of the resistivity in a field, in % and to no finer than 0.001, for equal paths. It depends only on the field times the path. A mean is over fields and currents along x, y and z. These values have no lab check.", "transverse_mean": {"r²SCAN": {"100 T nm": 2.5, "1000 T nm": 51.0}, "PBEsol": {"100 T nm": 2.5, "1000 T nm": 53.0}, "LAK": {"100 T nm": 2.3, "1000 T nm": 48.0}, "HSE06": {"100 T nm": 2.0, "1000 T nm": 39.0}, "r²SCAN with spin–orbit coupling": {"100 T nm": 2.3, "1000 T nm": 60.0}}, "longitudinal_mean": {"r²SCAN": {"100 T nm": 1.4, "1000 T nm": 19.0}, "PBEsol": {"100 T nm": 1.4, "1000 T nm": 20.0}, "LAK": {"100 T nm": 1.2, "1000 T nm": 18.0}, "HSE06": {"100 T nm": 0.94, "1000 T nm": 12.0}, "r²SCAN with spin–orbit coupling": {"100 T nm": 1.6, "1000 T nm": 26.0}}}, "Fermi_surface": {"r²SCAN": {"rho_lambda_1e-16_ohm_m2": 16.1, "mean_speed_1e5_m_s": 12.6, "ballistic_conductance_1e15_S_m2": {"(001)": 0.441, "(110)": 0.469, "(111)": 0.483}}, "PBEsol": {"rho_lambda_1e-16_ohm_m2": 15.6, "mean_speed_1e5_m_s": 12.1, "ballistic_conductance_1e15_S_m2": {"(001)": 0.455, "(110)": 0.484, "(111)": 0.5}}, "LAK": {"rho_lambda_1e-16_ohm_m2": 16.6, "mean_speed_1e5_m_s": 12.5, "ballistic_conductance_1e15_S_m2": {"(001)": 0.43, "(110)": 0.454, "(111)": 0.466}}, "HSE06": {"rho_lambda_1e-16_ohm_m2": 15.5, "mean_speed_1e5_m_s": 13.7, "ballistic_conductance_1e15_S_m2": {"(001)": 0.461, "(110)": 0.484, "(111)": 0.497}}, "r²SCAN with spin–orbit coupling": {"rho_lambda_1e-16_ohm_m2": 22.3, "mean_speed_1e5_m_s": 10.4, "ballistic_conductance_1e15_S_m2": {"(001)": 0.349, "(110)": 0.333, "(111)": 0.332}}}, "at_0_K": {"Hall_coefficient_1e-10_m3_C": {"r²SCAN": {"equal_mean_free_paths": -1.6, "equal_relaxation_times": -0.069}}, "largest_change_of_a_component_with_finer_meshes_and_sheets_in_r²SCAN": {"equal_mean_free_paths": {"1e-10_m3_C": 0.006, "percent_of_the_largest_component": 0.4}, "equal_relaxation_times": {"1e-10_m3_C": 0.006, "percent_of_the_largest_component": 8.4}}}, "copper_calculated_likewise": {"Hall_coefficient_at_295_K_1e-10_m3_C": {"with_the_phonons'_scattering": {"r²SCAN": -0.399, "PBEsol": -0.389, "RPBE": -0.477}, "equal_mean_free_paths": {"r²SCAN": -0.357, "PBEsol": -0.358, "LAK": -0.35, "HSE06": -0.375}, "equal_relaxation_times": {"r²SCAN": -0.452, "PBEsol": -0.453, "LAK": -0.444, "HSE06": -0.472}}, "transverse_magnetoresistance_at_100_T_nm_percent": {"r²SCAN": 0.027, "PBEsol": 0.027, "LAK": 0.027, "HSE06": 0.028}}, "structure_in_r²SCAN": {"conventional_cell": {"lengths_A": [2.9359, 2.9359, 2.9359], "angles_deg": [90.0, 90.0, 90.0]}, "primitive_vectors_A": [[2.9359, 0.0, 0.0], [0.0, 2.9359, 0.0], [0.0, 0.0, 2.9359]], "fractional_sites": [["Si", 0.5, 0.5, 0.5], ["Os", 0.0, 0.0, 0.0]]}, "notes_on_the_results": {"doubts": ["The mean Hall coefficient's sign depends on the scattering: r²SCAN's for equal paths is the opposite of that for the phonons' own scattering in r²SCAN, PBEsol and RPBE, and so may be wrong.", "In r²SCAN its bands' parts of the mean Hall coefficient for equal paths nearly cancel, so unequal scattering could change even its sign."]}, "run_times": ["r²SCAN relaxation of the crystal, with a search for lower electronic states, in our DFT code (2 atoms): 19 s on 16 vCPUs (AMD EPYC).", "r²SCAN Fermi sheets at 295 K, with their orbits in a magnetic field, in our DFT code, in which at least one calculation stopped for want of memory: 38 s on 16 vCPUs (AMD EPYC).", "r²SCAN Fermi sheets at 295 K, with their orbits in a magnetic field, in our DFT code (2 atoms): 33 s on 16 vCPUs (Intel Xeon).", "r²SCAN Fermi sheets at 0 K, with their orbits in a magnetic field, in our DFT code, 2 runs (2 atoms): 25 to 33 s each on 16 vCPUs (Intel Xeon).", "PBEsol Fermi sheets at 295 K, with their orbits in a magnetic field, in our DFT code, in which at least one calculation stopped for want of memory: 41 s on 16 vCPUs (AMD EPYC).", "PBEsol Fermi sheets at 295 K, with their orbits in a magnetic field, in our DFT code (2 atoms): 17 s on 16 vCPUs (AMD EPYC).", "LAK Fermi sheets at 295 K, with their orbits in a magnetic field, in our DFT code (2 atoms): 90 s on 16 vCPUs (AMD EPYC).", "HSE06 Fermi sheets at 295 K, with their orbits in a magnetic field, in our DFT code, in which at least one calculation stopped for want of memory: 108 s on 16 vCPUs (AMD EPYC).", "HSE06 Fermi sheets at 295 K, with their orbits in a magnetic field, in our DFT code (2 atoms): 37 s on 16 vCPUs (AMD EPYC 9755).", "r²SCAN with spin–orbit coupling Fermi sheets at 295 K, with their orbits in a magnetic field, in our DFT code (2 atoms): 211 s on 16 vCPUs (AMD EPYC 9755).", "r²SCAN phonons and their Hall coefficient, in our DFT code (2 atoms): 539 s on 32 vCPUs (AMD EPYC).", "PBEsol relaxation of the crystal, with a search for lower electronic states, in our DFT code (2 atoms): 12 s on 32 vCPUs (AMD EPYC).", "PBEsol phonons and their Hall coefficient, in our DFT code (2 atoms): 597 s on 32 vCPUs (Intel Xeon).", "RPBE relaxation of the crystal, with a search for lower electronic states, in our DFT code (2 atoms): 17 s on 32 vCPUs (AMD EPYC).", "RPBE phonons and their Hall coefficient, in our DFT code (2 atoms): 659 s on 32 vCPUs (AMD EPYC).", "r²SCAN Fermi sheets at 295 K, for the sum over their triangles, in our DFT code (2 atoms): 9 s on 16 vCPUs (AMD EPYC).", "PBEsol Fermi sheets at 295 K, for the sum over their triangles, in our DFT code (2 atoms): 9 s on 16 vCPUs (AMD EPYC).", "HSE06 Fermi sheets at 295 K, for the sum over their triangles, in our DFT code, 2 runs (2 atoms): 12 to 116 s each on 16 vCPUs (AMD EPYC)."]}